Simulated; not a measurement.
{"formula": "MgCd3Te4", "space_group": "P-43m", "property": "band gap under pressure", "method": {"name": "r²SCAN+rVV10, from cells of slightly less and more volume with the shape and atoms relaxed, at 0 K", "program": "dft", "known_error": "In our tests of r²SCAN on nine mostly stiff crystals without moments, the gap's dE/d ln V was on average 1.0 eV from the measured one and its dE/dP 7 meV per GPa, though a soft crystal's error per GPa can be many times that."}, "notes": ["The slopes leave out spin–orbit coupling, which can change them.", "The remaining notes are on the crystal's structure and ground state.", "The gap in r²SCAN+rVV10 is typically 20 to 30% too narrow, by our tests.", "With spin–orbit coupling a gap in r²SCAN+rVV10 is usually too narrow, so it needn't be nearer the real one than the gap without."], "structure": {"cell": {"a": 6.496}, "sites": [["Mg", "1a", 0, 0, 0], ["Cd", "3c", 0, 0.5, 0.5], ["Te", "4e", 0.2472, 0.2472, 0.2472]], "relaxed_in": "r²SCAN+rVV10", "starting_structure": "an ordered model of a disordered alloy, made by putting other elements into a structure from the Materials Project or the Crystallography Open Database and relaxing it with the learned potential PET-OMat"}, "values": {"gap_slope_with_pressure_meV_per_GPa": 86.2, "gap_slope_with_log_volume_eV": -3.59, "least_direct_gap_slope_with_log_volume_eV": -3.59, "hydrostatic_bulk_modulus_GPa": 41.7}, "ground_state": {"method": "r²SCAN+rVV10", "program": "dft", "energy_above_hull_meV_per_atom": 2, "band_gap_eV": 1.63, "band_gap_with_spin_orbit_eV": 1.37, "magnetic_order": "none"}, "notes_on_the_results": {"notes": ["With 2% less and more volume (steps of 0.02 in ln V), and the shape and atoms relaxed, the pressure changes by +0.87 and −0.80 GPa, which is a bulk modulus of 41.7 GPa.", "The r²SCAN+rVV10 gap changes by +72 meV when squeezed and by −71 meV when stretched, so dE/d ln V is −3.59 eV and dE/dP is 86.2 meV per GPa.", "The gap stays direct, so the least direct gap has nearly the same slope."]}, "run_times": {"this_property": ["r²SCAN+rVV10 relaxation in a fixed cell, 3 runs (8 atoms, 128 k-points): from 13 s (1 step) to 23 s (3 steps) on 4 vCPUs (AMD EPYC), summing to 59 s.", "r²SCAN+rVV10 single point with band energies, 3 runs (8 atoms, 32 k-points, bands at 26 k-points): 13 to 14 s each on 4 vCPUs (AMD EPYC), summing to 40 s.", "Together these used 6.6 vCPU-minutes."]}}